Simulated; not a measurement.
{"formula": "Ti2SnC", "space_group": "P6_3/mmc", "property": "relaxed structure and ground state", "method": {"name": "r²SCAN", "program": "VASP 6.6.1", "in_general": "The crystal is relaxed with density functional theory in VASP, a plane-wave PAW code, using r²SCAN, a meta-GGA functional, with spin. DFT starts from a learned potential's guess (PET-MAD or PET-OMat) where that lies near the starting structure, and from the starting structure too where the guess goes far. A few collinear magnetic orders are tried wherever a moment survives, and the relaxation keeps the starting symmetry unless such an order lowers it. All this is at 0 K, for perfectly ordered crystals, without zero-point energy, spin–orbit coupling, a Hubbard U or long-range dispersion forces. VASP gives the energies, forces and stresses, and our own optimiser moves the atoms and the cell, with the stress corrected for the finite cutoff.", "caveats": ["Grey tin, the reference for Sn, really lies about 0.02 eV per atom below white tin, the metal (Mehl et al., arXiv:2010.07168), and r²SCAN makes that 0.13. So a metal's formation energy can be about 0.1 eV too high for each Sn atom, as our fit to measured intermetallics also finds, with a wide scatter. That changes its energy above competing phases only as far as elemental Sn is one of those competing phases."]}, "notes": ["Grey tin, the reference for Sn, really lies about 0.02 eV per atom below white tin, the metal (Mehl et al., arXiv:2010.07168), and r²SCAN makes that 0.13. So a metal's formation energy can be about 0.1 eV too high for each Sn atom, as our fit to measured intermetallics also finds, with a wide scatter. That changes its energy above competing phases only as far as elemental Sn is one of those competing phases."], "structure": {"cell": {"a": 3.167, "c": 13.723}, "sites": [["Ti", "4f", "1/3", "2/3", 0.5808], ["Sn", "2c", "1/3", "2/3", 0.25], ["C", "2a", 0, 0, 0]], "relaxed_in": "r²SCAN", "starting_structure": "a calculated one from the Materials Project", "before_relaxation": {"space_group": "P6_3/mmc", "cell": {"a": 3.17, "c": 13.695}, "sites": [["Ti", "4f", "1/3", "2/3", 0.5813], ["Sn", "2c", "1/3", "2/3", 0.25], ["C", "2a", 0, 0, 0]]}}, "values": {"volume_Å3_per_atom": 14.9, "density_g_per_cm3": 6.31, "formation_energy_eV_per_atom": -0.798, "cohesive_energy_eV_per_atom": 5.84, "band_gap_eV": 0.0, "magnetic_order": "none"}, "notes_on_the_results": {"notes": ["Relaxed Ti₂SnC: space group P6_3/mmc, 8 atoms in the primitive cell, 14.90 Å³ per atom, 6.31 g/cm³", "Neighbours: Ti has 3 C at 2.14 Å, 9 Ti (3 at 2.87 and 6 at 3.17 Å) and 3 Sn at 2.96 Å. Sn has 6 Ti at 2.96 Å and 6 Sn at 3.17 Å [anticuboctahedron]. C has 6 Ti at 2.14 Å [CTi₆ octahedron, angles 84 to 96°].", "Formation energy: −0.798 eV per atom, from ω-Ti (space group P6/mmm, lower in r²SCAN than its usual form), grey Sn (space group Fd-3m) and graphite (space group P6_3/mmc).", "Magnetism: no moments. No lower state came from starting with parallel spins.", "Band gap (r²SCAN): none, so it is a metal. The density of states at the Fermi level, averaged over about 0.1 eV, is 0.41 per eV per atom."]}, "run_times": {"this_calculation": ["VASP, r²SCAN single point, 4 runs (8 atoms): from 70 s (72 k-points, spin-polarised, light settings) to 3.4 min (300 k-points, spin-polarised, light settings) on 4 vCPUs, summing to 9.2 min.", "The learned potential PET-OMat, finite-difference Hessian to precondition DFT's relaxation, 2 runs (8 atoms): 7 to 9 s each on 4 vCPUs (AMD EPYC).", "VASP, r²SCAN relaxation (8 atoms, 300 k-points, 3 steps): 4.9 min on 4 vCPUs (Intel Xeon).", "VASP, r²SCAN relaxation (8 atoms, 507 k-points, 2 steps): 2.1 min on 16 vCPUs (Intel Xeon).", "VASP, r²SCAN single point with band energies (8 atoms, 432 k-points, bands at 114 k-points): 11 min on 4 vCPUs (AMD EPYC).", "Together these used 2.3 vCPU-hours."]}}